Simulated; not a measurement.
{"formula": "MgO", "space_group": "Fm-3m", "property": "the optical frequencies, with the atoms that move in each", "method": {"name": "lattice dynamics at Γ, starting from the crystal as relaxed in vdW-DF2", "program": "VASP 6.6.1", "run_in": "vdW-DF2", "as_run": ["VASP calculated the vibrations at Γ from displacements in vdW-DF2, for the relaxed crystal."], "in_general": "The harmonic frequencies at the zone centre of the primitive cell are calculated in the ground state's own method and magnetic order, for a metal or an insulator. They leave out the longitudinal shift, anharmonicity and the rest of the zone, so they can't show that a crystal is stable. Against 15 or more crystals' measurements, r²SCAN's and HSE06's highest frequency was typically 2 or 3% off, more if soft. Our DFT code gives the force constants, or VASP the forces on displaced atoms, from which our own scripts take them. The scripts impose the crystal's symmetry and the acoustic sum rule, and find the modes."}, "notes": ["VASP calculated the vibrations at Γ from displacements in vdW-DF2, for the relaxed crystal."], "values": {"lowest_optical_vibration_at_Γ_in_cm⁻¹": 350, "highest_vibration_at_Γ_without_the_longitudinal_shift_in_cm⁻¹": 350}, "structure": {"cell": {"a": 4.285}, "sites": [["Mg", "4a", 0, 0, 0], ["O", "4b", 0.5, 0.5, 0.5]], "relaxed_in": "vdW-DF2", "starting_structure": "a measured one from the Crystallography Open Database"}, "notes_on_the_results": {"notes": ["Optical vibrations at Γ in cm⁻¹: 350 (×3). Its kinetic energy is 60% O and 40% Mg. In a polar crystal these are the transverse frequencies.", "Each element's frequency in cm⁻¹, if one of its atoms moved in every primitive cell, all in step, with the other atoms held, as a root mean square over sites and directions: Mg 221 and O 272. That leaves out the forces between an atom and its own copies, the nearest 3.0 Å away, so an atom that moved alone could be far faster. The root mean square of all the frequencies at Γ, with the three acoustic ones as zero, is 248 cm⁻¹."]}, "run_times": {"this_calculation": ["VASP, vdW-DF2 forces in one displaced cell for Γ phonons, 4 runs (2 atoms, 432 k-points): 15 to 55 s each on 16 vCPUs (AMD EPYC), summing to 1.9 min."]}}